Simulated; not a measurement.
{"formula": "Sr2Pd6GeBi", "space_group": "C2/m", "property": "relaxed structure and formation energy", "method": {"name": "r²SCAN", "program": "our DFT code", "known_error": "On alloys and other crystals with few anions or none in our tests, it missed measured formation enthalpies by 0.05 eV per atom and volumes by 1.5% on average. Its competing phases and elements may have used any of our builds. Put on one zero, their energies agreed within 0.13 meV per atom in nine of ten, but about one magnetic run in fifty ended in another state."}, "notes": ["A learned potential took the relaxation's first steps, and DFT finished it. No distortion of lower symmetry was looked for, except any that an order of spins or orbitals brings, so the crystal may be unstable against one.", "The values with spin–orbit coupling rest on a further run, with no atom moved. All the others leave it out. In our tests on six compounds, our DFT code and VASP differed by 0.01 eV per atom on average in the coupling's effect on the formation energy.", "The hull is built from a list of measured and predicted phases of these elements, in the same method. Most of those were relaxed by a learned potential and then loosely by DFT, which in a few left the potential's cell as it was.", "In our tests the cohesive energies of 22 transition metals missed by 0.4 eV per atom on average, and a compound carries its elements' errors in proportion.", "Without spin–orbit coupling, which lowers free atoms of Tl, Pb, Bi and Po, the cohesive energy is too high.", "The states at the Fermi level are averaged over about 0.1 eV.", "A label such as Pd1 counts that element's sites, in the structure's order.", "Our list of phases has no other structure of this formula, so none was compared."], "structure": {"cell": {"a": 12.15, "b": 5.604, "c": 8.675, "beta": 130.92}, "sites": [["Sr", "4i", 0.2533, 0, 0.7238], ["Pd", "4i", 0.2449, 0, 0.0994], ["Pd", "8j", 0.0125, 0.2465, 0.7771], ["Ge", "2a", 0, 0, 0], ["Bi", "2d", 0, 0.5, 0.5]], "relaxed_in": "r²SCAN", "before_relaxation": {"source": "a calculated one from the Alexandria database", "space_group": "C2/m", "cell": {"a": 12.245, "b": 5.689, "c": 8.714, "beta": 131.07}, "sites": [["Sr", "4i", 0.2532, 0, 0.7262], ["Pd", "4i", 0.2452, 0, 0.0983], ["Pd", "8j", 0.0105, 0.2466, 0.7748], ["Ge", "2a", 0, 0, 0], ["Bi", "2d", 0, 0.5, 0.5]]}}, "values": {"formation_energy_eV_per_atom": -0.568, "energy_above_hull_meV_per_atom": 74, "cohesive_energy_eV_per_atom": 4.0, "band_gap_eV": 0.0, "states_at_fermi_level_per_eV_per_atom": 0.42, "unenhanced_sommerfeld_coefficient_mJ_per_K2_per_mol_of_atoms": 0.98, "density_g_per_cm3": 8.15, "volume_Å3_per_atom": 22.32, "magnetic_order": "none", "formation_energy_with_spin_orbit_eV_per_atom": -0.554, "band_gap_with_spin_orbit_eV": 0.0, "states_at_fermi_level_with_spin_orbit_per_eV_per_atom": 0.42, "dimensions_of_bonding": 3, "is_polar": false, "nearest_neighbours_Å": {"Pd–Ge": 2.46, "Pd–Bi": 2.71, "Sr–Pd": 3.19}, "neighbours": {"Sr": "11 Pd at 3.19 to 3.58 Å, 2 Ge at 3.63 Å and 2 Bi at 3.64 Å", "Pd1": "1 Ge at 2.50 Å, 4 Pd (2 at 2.71 and 2 at 2.78 Å), 1 Bi at 2.75 Å and 3 Sr (2 at 3.19 and 1 at 3.33 Å)", "Pd2": "1 Ge at 2.46 Å, 1 Bi at 2.71 Å, 4 Pd at 2.71 to 2.84 Å and 4 Sr at 3.20 to 3.58 Å", "Ge": "6 Pd (4 at 2.46 and 2 at 2.50 Å)", "Bi": "6 Pd (4 at 2.71 and 2 at 2.75 Å) and 4 Sr at 3.64 Å"}, "lowest_mixture_of_other_formulas": [{"formula": "SrPd2Bi", "space_group": "Pna2_1", "share_of_atoms": 0.4, "formation_energy_eV_per_atom": -0.682, "structure_is_by_analogy": true}, {"formula": "Sr3Pd20Ge6", "space_group": "Fm-3m", "share_of_atoms": 0.264, "formation_energy_eV_per_atom": -0.57, "structure_is_by_analogy": true}, {"formula": "Sr2Pd6Ge", "space_group": "Fm-3m", "share_of_atoms": 0.245, "formation_energy_eV_per_atom": -0.634, "structure_is_by_analogy": true}, {"formula": "SrPd3Ge", "space_group": "I4_1md", "share_of_atoms": 0.091, "formation_energy_eV_per_atom": -0.696, "structure_is_by_analogy": true}], "energy_above_that_mixture_meV_per_atom": 74}, "notes_on_the_results": {"notes": ["The formation energy is relative to fcc Sr (ferromagnetic in r²SCAN, unlike the real metal; the moments lower that metal by about 8 meV per Sr atom), fcc Pd (ferromagnetic in r²SCAN, unlike the real metal; the moments lower that metal by about 10 meV per Pd atom), diamond Ge and rhombohedral Bi.", "No lower state came from starting with parallel spins."]}, "run_times": {"relaxation_and_ground_state": ["The learned potential PET-MAD, first guess at the structure, which DFT may not use (10 atoms): 18 s on 4 vCPUs (AMD EPYC).", "Our DFT code, r²SCAN single point, 2 runs (10 atoms): 14 s (160 k-points, light settings) and 18 s (45 k-points, spin-polarised) on 4 vCPUs (AMD EPYC).", "Our DFT code, r²SCAN single point, 3 runs (10 atoms): from 8 s (160 k-points, spin-polarised, light settings) to 11 s (384 k-points) on 16 vCPUs (AMD EPYC), summing to 28 s.", "Our DFT code, r²SCAN relaxation (10 atoms, 200 k-points, 5 steps): 11 s on 16 vCPUs (AMD EPYC).", "Our DFT code, r²SCAN single point with band energies (10 atoms, 240 k-points, bands at 300 k-points): 49 s on 16 vCPUs (Intel Xeon).", "Our DFT code, r²SCAN single point with density of states (10 atoms, 100 k-points, 800-point k-mesh for the density of states): 10 s on 16 vCPUs (AMD EPYC).", "Our DFT code, r²SCAN+SOC single point with density of states (10 atoms, 100 k-points, 800-point k-mesh for the density of states): 51 s on 16 vCPUs (AMD EPYC).", "Together these used 43 vCPU-minutes."]}}